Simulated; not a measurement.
{"formula": "InS", "space_group": "R3m", "property": "point defect", "of": {"defect": "P on S's site", "site": ["S", "3a", 0, 0, 0.2853]}, "method": {"name": "DD-RSH-CAM supercell at one k-point, with the atoms held where r²SCAN+rVV10 left them after a search in PBEsol, and corrected for its size", "program": "VASP 6.6.1, with our DFT code for the band gap and the permittivities, and pydefect 0.10.1 for the correction", "known_error": "Four deep acceptors' levels were 0.4 to 1.2 eV deeper than measured."}, "notes": ["The remaining notes are on the crystal's structure and ground state.", "The gap in r²SCAN+rVV10 is typically 20 to 30% too narrow, by our tests."], "caution": "Some of these results are doubtful; see the notes after them.", "structure": {"cell": {"a": 3.869, "c": 24.354}, "sites": [["In", "3a", 0, 0, 0], ["In", "3a", 0, 0, 0.1146], ["S", "3a", 0, 0, 0.2853], ["S", "3a", 0, 0, 0.4959]], "relaxed_in": "r²SCAN+rVV10", "starting_structure": "a calculated one from the Open Quantum Materials Database"}, "values": {"stable_charges": null, "transition_levels": null}, "ground_state": {"method": "r²SCAN+rVV10", "program": "our DFT code", "energy_above_hull_meV_per_atom": 14, "magnetic_order": "none"}, "notes_on_the_results": {"notes": ["Charges from +1 to −1 were calculated, in a supercell of 48 atoms whose images lie 11.4 Å apart. There, at one mean-value k-point, away from Γ, VASP relaxed nine defect structures with PBEsol, and then, with r²SCAN+rVV10, the best at each charge that the defect held. A relaxation stops, often at its first step in the second functional, once it is predicted to gain under 4 meV more in the first or 8 meV in the second, and that gain is counted. One that runs out of steps may have up to 50 meV left. The size correction (after Kumagai and Oba) uses a static permittivity of 6.7 to 9.8 by axis. Of two sites it is on the one that is lowest at a charge of −1, by 0.00 eV in PBEsol. Its other charges were started only there, and on another site its levels may differ.", "VASP then ran DD-RSH-CAM on three of the defect's structures and on the perfect cell, with the atoms held. Those are the states that were stable in r²SCAN or might become so, and the hybrid hasn't tested any other charge. The valence-band top is the perfect cell's highest level, moved by r²SCAN's step from its k-point to the true top, and the gap of 2.0 eV is DD-RSH-CAM's by our DFT code. DD-RSH-CAM's share of exact exchange falls from 100% at short range to 16% at long range, which is the inverse of the crystal's electronic permittivity, and is half way between at 0.4 Å.", "Its levels in DD-RSH-CAM aren't settled, since at a charge of +1 a carrier has a wide orbital, which in so small a cell gains up to 0.3 eV too much by exchange with itself.", "Counting from the valence-band top, the study from r²SCAN+rVV10's energies, in HSE06's gap of 1.7 eV, has (0/−1) at 0.32 eV. That puts (0/−1) 1.33 eV below HSE06's conduction-band bottom.", "These further numbers aren't settled. By DD-RSH-CAM's own states, at +1, 0 and −1, (+1/0) lies 0.16 eV above the valence-band top, and (0/−1) lies 0.75 eV above the valence-band top. The energy of so spread a hole depends on the cell. At its one k-point, the perfect crystal's highest filled level lies 0.11 eV below the valence-band top, and the hole gains up to 0.27 eV by exchange with itself.", "The remaining notes are on the crystal's structure and ground state.", "The crystal lies 14 meV per atom above another structure of this formula, a measured one (COD 1540925) in space group Pnnm."]}, "run_times": {"this_property": ["Our DFT code, r²SCAN DFPT permittivity and Born charges with their ground state (4 atoms, 256 k-points, 1,372-point k-mesh for the density and further k-points of its own for the field's response): 77 s on 4 vCPUs (AMD EPYC).", "Our DFT code, RPA@r²SCAN dielectric matrix at one q-point with its ground state (4 atoms, 4 k-points, 945 empty bands, 150 eV screening cutoff): 4 s on 16 vCPUs (AMD EPYC).", "Our DFT code, DD-RSH-CAM single point (4 atoms, 196 k-points): 28 s on 16 vCPUs (AMD EPYC).", "Our DFT code, DD-RSH-CAM's screened stand-in single point with band energies (4 atoms, 196 k-points, bands at 1 k-point): 36 s on 16 vCPUs (AMD EPYC).", "Our DFT code, r²SCAN single point, 2 runs (4 atoms): 6 s (100 k-points) and 9 s (432 k-points) on 4 vCPUs (AMD EPYC).", "Our DFT code, r²SCAN single point with band energies, 2 runs (4 atoms, 100 k-points): 6 s (bands at 3 k-points) and 9 s (bands at 82 k-points) on 4 vCPUs (AMD EPYC).", "Our DFT code, HSE06 single point with band energies (4 atoms, 196 k-points, bands at 1 k-point): 36 s on 16 vCPUs (AMD EPYC).", "Our DFT code, r²SCAN single point with band energies (4 atoms, 256 k-points, bands at 4 k-points): 6 s on 4 vCPUs (AMD EPYC).", "Our DFT code, r²SCAN DFPT Γ-point phonons, permittivity and Born charges with their ground state (4 atoms, 256 k-points, 1,372-point k-mesh for the density and further k-points of its own for the field's response): 35 s on 16 vCPUs (AMD EPYC).", "pydefect, finite-size charge corrections, 11 runs: 2 to 3 s each on 4 vCPUs, summing to 25 s.", "Its runs, timed or not, include those on the perfect crystal, and the semilocal search for the defect's structures."]}}